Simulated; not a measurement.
{"formula": "MgCo2Al9", "space_group": "P6/mmm", "property": "optical response and colour of a metal", "method": {"name": "r²SCAN", "program": "dft", "known_error": "In our tests on 21 metals, its reflectance near 633 nm missed the measured one by 4 percentage points in the median, but by 19 to 28 in copper, TiN and AuAl₂, and in an earlier test by 38 in VN."}, "notes": ["The spectrum is that of independent particles, without local fields or spin–orbit coupling. The free electrons' damping isn't calculated, but taken as 0.1 eV. The transitions between bands are smeared by 0.1 eV, and their lifetimes, which would smooth peaks and dips, are left out.", "A reflectance is a flat surface's at normal incidence, and the colour is that of its mirror reflection in daylight. They and ε are means over polarisations. The film is free-standing and has that mean ε, and the sunlight is AM1.5G. The sphere is far smaller than the wavelength, and a value for a range is a mean over photon energy. The dip is the lowest clear local minimum from 390 to 750 nm, and its place is only rough.", "The lowest plasmon is taken as the first energy at which ε₁ rises through zero with an ε₂ under 2, or under 5 if that zero is sharp. The strongest peak of energy loss can lie far higher. Over 8 eV ε₁ often grazes zero, so the plasmon can be many eV wide, and another zero could have counted. Its energy hasn't been tested against measurement.", "The remaining notes are on the crystal's structure and ground state.", "r²SCAN puts the magnetic metals Cr, Fe and Co too low in energy beside many of their compounds, so one that has been made can seem unstable, most of all where that element is among its competing phases."], "structure": {"cell": {"a": 7.895, "c": 3.695}, "sites": [["Mg", "1a", 0, 0, 0], ["Co", "2c", "1/3", "2/3", 0], ["Al", "3f", 0.5, 0, 0], ["Al", "6m", 0.2094, 0.4188, 0.5]], "relaxed_in": "r²SCAN", "starting_structure": "a guess, made by putting other elements into another crystal's structure, and relaxing or resizing it with learned potentials"}, "values": {"unscreened_plasma_energy_of_free_electrons_eV": 4.35, "least_unscreened_plasma_energy_over_polarisations_eV": 3.92, "polarisation_of_plasmon_and_onset": "along c", "lowest_plasmon_eV": 16.06, "interband_onset_eV": null, "reflectance_percent": {"450 nm": 62, "550 nm": 61, "633 nm": 53, "650 nm": 52}, "permittivity_at_633_nm": {"ε1": 12, "ε2": 25}, "dip_in_reflectance": {"wavelength_nm": 700, "reflectance_percent": 51}, "interband_ε2": {"0.5 eV": 24, "0.75 eV": 34, "1 eV": 36, "1.25 eV": 40, "1.5 eV": 23, "2 eV": 26, "3 eV": 24, "5 eV": 5.4}, "colour_CIELAB": {"L*": 81, "a*": -3, "b*": -3, "C*": 4}, "sunlight_absorbed_by_an_opaque_piece_percent": 40, "daylight_through_a_10_nm_film_percent": 13, "width_of_hyperbolic_range_eV": 0.0, "absorption_of_a_small_sphere_in_water_um2_per_um3": {"400 to 700 nm": 8.8, "700 to 1350 nm": 4.6}, "mean_interband_ε2_from_800_to_2500_nm": 33}, "ground_state": {"method": "r²SCAN", "program": "dft", "energy_above_hull_meV_per_atom": 55, "magnetic_order": "none"}, "notes_on_the_results": {"notes": ["The free electrons' plasma energy is 4.35 eV (3.9 across c and 5.1 along c). The plasmon is given for light polarised along c, where the crystal conducts best. That polarisation's ε₁ first rises through zero at 0.85 eV, but with an ε₂ of 33 that is too damped to count as a plasmon. The lowest zero that is sharp, or has little loss, is the plasmon at 16.06 eV.", "Up to 8 eV, the mean ε₂ of the transitions between bands has local peaks of 46 at 1.2 eV and 36 at 2.2 eV. For light polarised along c, the ε₂ of the transitions between bands is already over 1 at 0.3 eV, the lowest energy that is looked at, so no onset is given. A clear window, in which it stays under 1 just above the plasmon, is looked for only where the plasmon lies under 5 eV.", "Between 0.5 and 5 eV, a small sphere of it in water absorbs with its most prominent peak at 1.54 eV, where its cross-section for each volume is 6.9 μm² per μm³ and ε is 2.1 + 21i for the polarisation that absorbs most. By 5 eV that cross-section has risen further, to 58. The sphere's plasmon needs ε₁ near −3.5 and a small ε₂.", "From 2.28 eV to 2.64 eV, ε₁ is negative for one polarisation and positive for another, and that is the widest of several such stretches. But to count as hyperbolic it has to be larger in size than ε₂ in both, and no such range is 0.05 eV wide. Within that stretch it comes nearest at 2.55 eV, where ε is −3.0 + 29i across c and 2.9 + 30i along c."]}, "run_times": {"this_property": ["r²SCAN single point with independent-particle optics (12 atoms, 432 k-points, 107 bands, k·p interpolation between the k-points): 77 s on 4 vCPUs (AMD EPYC)."]}}